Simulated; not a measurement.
{"formula": "Y2Ru3Cu", "space_group": "R-3m", "property": "relaxed structure and formation energy", "method": {"name": "r²SCAN", "program": "dft", "known_error": "On alloys and other crystals with few anions or none in our tests, it missed measured formation enthalpies by 0.05 eV per atom and volumes by 1.5% on average. Its competing phases and elements may have used any of our builds. Put on one zero, their energies agreed within 0.13 meV per atom in nine of ten, but about one magnetic run in fifty ended in another state."}, "notes": ["A learned potential took the relaxation's first steps, and DFT finished it. No distortion of lower symmetry was looked for, except any that an order of spins or orbitals brings, so the crystal may be unstable against one.", "The hull is built from a list of measured and predicted phases of these elements, in the same method. Most of those were relaxed by a learned potential and then loosely by DFT, which in a few left the potential's cell as it was.", "In our tests the cohesive energies of 22 transition metals missed by 0.4 eV per atom on average, and a compound carries its elements' errors in proportion.", "The states at the Fermi level are averaged over about 0.1 eV.", "The formation energy is relative to hcp Y (ferromagnetic in r²SCAN, unlike the real metal; the moments lower that metal by about 40 meV per Y atom), hcp Ru and fcc Cu.", "Our list of phases has no other structure of this formula, so none was compared.", "The calculation leaves out spin–orbit coupling, which is strong on Ru, and can change or remove the moments, and with them the order and any gap.", "r²SCAN can give a metal moments that are too large, or that the real one lacks, and can choose the wrong order."], "caution": "Some of these results are doubtful; see the notes after them.", "values": {"formation_energy_eV_per_atom": -0.286, "energy_above_hull_meV_per_atom": 13, "cohesive_energy_eV_per_atom": 5.46, "band_gap_eV": 0.0, "states_at_fermi_level_per_eV_per_atom": 0.83, "unenhanced_sommerfeld_coefficient_mJ_per_K2_per_mol_of_atoms": 1.96, "density_g_per_cm3": 8.7, "volume_Å3_per_atom": 17.33, "magnetic_order": "antiferromagnetic", "kind_of_order_is_decided_in_this_method": false, "net_moment_μB_per_formula_unit": 0.0, "dimensions_of_bonding": 3, "is_polar": false, "nearest_neighbours_Å": {"Ru–Ru": 2.63, "Ru–Cu": 2.65, "Y–Ru": 3.07}, "neighbours": {"Y": "9 Ru (6 at 3.07 and 3 at 3.14 Å), 3 Cu at 3.09 Å and 4 Y (1 at 3.19 and 3 at 3.25 Å)", "Ru": "4 Ru at 2.63 Å, 2 Cu at 2.65 Å and 6 Y (4 at 3.07 and 2 at 3.14 Å) [icosahedron]", "Cu": "6 Ru at 2.65 Å and 6 Y at 3.09 Å [icosahedron]"}, "lowest_mixture_of_other_formulas": [{"formula": "YRu2", "space_group": "P6_3/mmc", "share_of_atoms": 0.5, "formation_energy_eV_per_atom": -0.314, "structure_is_from": "the Materials Project"}, {"formula": "YRuCu", "space_group": "Imma", "share_of_atoms": 0.5, "formation_energy_eV_per_atom": -0.285, "structure_is_from": "Alexandria"}], "energy_above_that_mixture_meV_per_atom": 13}, "structure": {"cell": {"a": 5.256, "c": 13.036}, "sites": [["Y", "6c", 0, 0, 0.3777], ["Ru", "9d", 0.5, 0, 0.5], ["Cu", "3a", 0, 0, 0]], "relaxed_in": "r²SCAN", "before_relaxation": {"source": "a calculated one from the Alexandria database", "space_group": "R-3m", "cell": {"a": 5.3, "c": 13.101}, "sites": [["Y", "6c", 0, 0, 0.3775], ["Ru", "9d", 0.5, 0, 0.5], ["Cu", "3a", 0, 0, 0]]}}, "notes_on_the_results": {"notes": ["The magnetic order is undecided, since the lowest states are too close to rank with confidence."]}, "run_times": {"relaxation_and_ground_state": ["The learned potential PET-MAD, first guess at the structure, which DFT may not use (6 atoms): 12 s on 4 vCPUs (Intel Xeon).", "r²SCAN single point, 8 runs: from 5 s (6 atoms, 108 k-points, spin-polarised) to 19 s (6 atoms, 1,024 k-points, spin-polarised) on 4 vCPUs, summing to 88 s.", "r²SCAN single point, 3 runs (12 atoms, spin-polarised): from 22 s (512 k-points) to 28 s (216 k-points, light settings) on 16 vCPUs, summing to 77 s.", "r²SCAN relaxation (6 atoms, 7×7×7 k-mesh, spin-polarised, 5 steps): 6 s on 16 vCPUs (AMD EPYC).", "r²SCAN single point (12 atoms, 200 k-points, spin-polarised, light settings): 58 s on 16 vCPUs (Intel Xeon).", "r²SCAN single point with band energies (12 atoms, 512 k-points, bands at 150 k-points, spin-polarised): 43 s on 16 vCPUs (Intel Xeon).", "Together these used 56 vCPU-minutes."]}}